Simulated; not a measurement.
{"formula": "Bi2OS2", "space_group": "Cmc2_1", "property": "surface energy and band edges", "of": {"face": "(1 5 0)", "termination": "half a plane of O2S2, with Bi at 0.37 Å beneath it as cut"}, "method": {"name": "r²SCAN on a slab, with HSE06 for the band edges that are marked so", "program": "dft", "known_error": "In our tests on ten faces, ionisation energies were on average 0.4 eV off in HSE06 and 0.8 in r²SCAN, and up to 1.1 and 1.7 too low (MgO), and seven faces' affinities 0.3 and 0.4 eV off on average, and up to 0.9 and 1.2; the surface energy is untested."}, "notes": ["The cut leaves half of one plane on each side, and a face that ends in a whole plane can have very different values.", "The cut breaks 10.7 Bi–S (2.71 to 2.98 Å) and 2.1 Bi–O (2.32 Å) bonds per nm², besides 2.1 Bi–S (3.40 Å) contacts, for the two new faces together.", "The slab is bare and stoichiometric. A learned potential (PET-OMat) chose its cut and starting positions, from which r²SCAN relaxed it, with its middle held. A reconstruction may have been missed.", "The remaining notes are on the crystal's structure and ground state.", "Without spin–orbit coupling, the gap in r²SCAN of a compound of Pb, Bi or Po can be far wider than the real one, as it is in PbTe and Bi₂Te₃.", "With spin–orbit coupling a gap in r²SCAN is usually too narrow, so it needn't be nearer the real one than the gap without."], "caution": "The crystal's structure or ground state is in some doubt; see the notes after the results.", "structure": {"cell": {"a": 3.924, "b": 15.401, "c": 7.515}, "sites": [["Bi", "4a", 0, 0.0577, 0], ["Bi", "4a", 0, 0.3298, 0.1389], ["O", "4a", 0, 0.1005, 0.7203], ["S", "4a", 0, 0.2989, 0.5002], ["S", "4a", 0, 0.4545, 0.8685]], "relaxed_in": "r²SCAN", "starting_structure": "a calculated one from the Alexandria database", "slab": {"atoms": 80, "thickness_A": 19.4, "surface_cell": {"a": 7.52, "b": 12.47, "gamma": 90.0}}}, "values": {"surface_energy_J_per_m2": 0.39, "ionisation_energy_eV": 5.29, "electron_affinity_eV": 3.56, "ionisation_energy_hse06_eV": 5.52, "electron_affinity_hse06_eV": 3.47, "gap_at_face_eV": 1.72, "tensile_surface_stress_averaged_over_directions_N_per_m": -0.2, "outer_atoms_move_out_from_slab_middle_A": {"O": -0.35, "S": -0.01}}, "ground_state": {"method": "r²SCAN", "program": "dft", "energy_above_hull_meV_per_atom": 33, "magnetic_order": "none"}, "notes_on_the_results": {"notes": ["The values leave out spin–orbit coupling, which takes the crystal's gap from 1.72 to 1.00 eV, and can move both band edges.", "Another cut of this face gives 0.35 J/m².", "The remaining notes are on the crystal's structure and ground state.", "The crystal lies 33 meV per atom above another structure of this formula, one from the Materials Project in space group P4/nmm."]}, "run_times": {"this_property": ["The learned potential PET-OMat, first guess at the structure, which DFT may not use (10 atoms): 10 s on 4 vCPUs (AMD EPYC).", "The learned potential PET-OMat, screening and relaxations of candidate slabs, 3 runs (at most 128 atoms): from 40 s (1 face) to 5.0 min (14 faces) on 16 vCPUs (AMD EPYC), summing to 7.0 min.", "r²SCAN relaxation in a fixed cell, 8 runs (cell with vacuum): from 12 s (20 atoms, 15 k-points, 6 steps) to 1.8 min (90 atoms, 6 k-points, 10 steps) on 16 vCPUs (AMD EPYC), summing to 7.5 min.", "r²SCAN single point, 6 runs (6 k-points, cell with vacuum): from 17 s (50 atoms) to 39 s (90 atoms) on 16 vCPUs (AMD EPYC), summing to 3.0 min.", "r²SCAN single point, 9 runs: from 7 s (10 atoms, 60 k-points) to 41 s (50 atoms, 2 k-points, cell with vacuum) on 4 vCPUs (AMD EPYC), summing to 3.2 min.", "r²SCAN single point with band energies, 4 runs (cell with vacuum): from 22 s (30 atoms, 18 k-points, bands at 26 k-points) to 2.4 min (90 atoms, 6 k-points, bands at 14 k-points) on 16 vCPUs (AMD EPYC), summing to 6.9 min.", "r²SCAN single point with band energies (10 atoms, 48 k-points, bands at 1 k-point): 10 s on 4 vCPUs (AMD EPYC).", "HSE06 single point with band energies (10 atoms, 48 k-points, bands at 4 k-points): 27 s on 16 vCPUs (AMD EPYC).", "HSE06 single point, 4 runs (cell with vacuum): from 21 s (20 atoms, 8 k-points) to 83 s (50 atoms, 2 k-points) on 16 vCPUs (AMD EPYC), summing to 4.0 min.", "Together these used 7.9 vCPU-hours.", "These runs were for 4 cuts of its faces together."]}}